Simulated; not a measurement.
{"formula": "HfZr2Pt4Sb4", "space_group": "I-42m", "property": "lattice thermal conductivity", "of": {"temperature_K": 600}, "method": {"name": "the phonons' Boltzmann equation with three-phonon, four-phonon and isotope scattering, and wave-like tunnelling between branches, on forces from r²SCAN", "program": "The DFT code, phono3py 4.13 and FourPhonon 1.3, with our own scripts for the force constants", "known_error": "In our test of r²SCAN near 300 K on 44 crystals that are bonded in three dimensions, it lay typically 13% above single crystals' measured values and 50% above polycrystals', and one in ten was off by a factor of 2."}, "notes": ["Hf and Zr are ordered here on sites with like surroundings, over which a real sample may mix them at random. The conductivity is the ordered model's. Scattering by disorder is left out, so the disordered alloy's may be several times lower, above all where it mixes unlike masses.", "The conductivity is a mean over directions, for the perfect lattice as it is at 0 K, whether or not that survives to this temperature.", "The force constants were fitted to the forces in 126 randomly displaced supercells, with Born charges found by perturbation theory with r²SCAN.", "The strongest bonds set the cubic forces' share, which says little of a loosely held atom.", "The carriers' medians are weighted by the heat that each mode carries, and that of the free path needn't be the product of the other two. These medians follow whichever modes still carry the heat, so more scattering can raise them.", "Branches are counted from the lowest at each wavevector.", "The phonons' mesh has 810 wavevectors, and a listed mode's share of the heat is that of all its equivalent wavevectors together. The modes nearest Γ also stand for the longer waves that the mesh misses, so their shares, and those of the lowest frequencies, depend on the mesh.", "Tunnelling between branches is in the conductivity, and is left out of the shares of the heat and of the medians.", "An element's sites are numbered in the order in which the structure lists them.", "Wavevectors q are in the reciprocal axes of the conventional cell.", "The values leave out spin–orbit coupling.", "The remaining notes are on the crystal's structure and ground state.", "With spin–orbit coupling a gap in r²SCAN is usually too narrow, so it needn't be nearer the real one than the gap without."], "caution": "The crystal's structure or ground state is in some doubt; see the notes after the results.", "values": {"conductivity_W_per_m_K": 4.0, "conductivity_by_axis_W_per_m_K": {"a": 4.0, "b": 4.0, "c": 3.9}, "isotopically_pure_conductivity_W_per_m_K": 4.0, "conductivity_in_100_nm_grains_W_per_m_K": 2.5, "conductivity_by_axis_within_one_100_nm_grain_W_per_m_K": {"a": 2.6, "b": 2.6, "c": 2.4}, "frequency_below_which_heat_is_carried_in_100_nm_grains_cm-1": {"50%": 53, "90%": 130}, "percent_of_heat_by_the_lowest_three_branches_in_100_nm_grains": 70, "lattice_thermal_diffusivity_mm2_per_s": 2.2, "isochoric_heat_capacity_MJ_per_m3_K": 1.77, "heat_carriers": {"median_free_path_nm": 49, "median_speed_km_per_s": 2.1, "median_lifetime_ps": 17, "percent_of_heat_capacity_that_carries_half_the_heat": 0.95}, "frequency_below_which_heat_is_carried_cm-1": {"50%": 41, "90%": 94}, "percent_of_heat_by_frequency_cm-1": {"0 to 20": 14, "20 to 40": 35, "40 to 60": 25, "60 to 80": 11, "80 to 100": 6, "100 to 120": 2, "120 to 140": 2, "140 to 160": 3, "over 160": 3}, "percent_of_heat_by_branch": {"1": 30, "2": 23, "3": 28, "4": 3, "5": 2, "6": 2, "7 to 33": 12}, "modes_that_carry_the_most_heat": [{"branch": 3, "at": "q = (1/9, 0, 0)", "equivalent_wavevectors": 4, "frequency_cm-1": 24, "speed_km_per_s": 4.0, "lifetime_ps": 71, "percent_of_heat": 4.6}, {"branch": 3, "at": "q = (1/9, 0, 1/5)", "equivalent_wavevectors": 8, "frequency_cm-1": 33, "speed_km_per_s": 4.1, "lifetime_ps": 32, "percent_of_heat": 3.5}, {"branch": 3, "at": "q = (0, 0, 1/5)", "equivalent_wavevectors": 2, "frequency_cm-1": 22, "speed_km_per_s": 4.0, "lifetime_ps": 110, "percent_of_heat": 3.2}, {"branch": 1, "at": "q = (1/9, 0, 1/5)", "equivalent_wavevectors": 8, "frequency_cm-1": 16, "speed_km_per_s": 2.0, "lifetime_ps": 110, "percent_of_heat": 2.9}, {"branch": 1, "at": "q = (1/9, 0, 0)", "equivalent_wavevectors": 4, "frequency_cm-1": 14, "speed_km_per_s": 2.3, "lifetime_ps": 110, "percent_of_heat": 2.4}, {"branch": 2, "at": "q = (1/9, 0, 0)", "equivalent_wavevectors": 4, "frequency_cm-1": 14, "speed_km_per_s": 2.4, "lifetime_ps": 91, "percent_of_heat": 2.1}, {"branch": 2, "at": "q = (1/9, 0, 1/5)", "equivalent_wavevectors": 8, "frequency_cm-1": 19, "speed_km_per_s": 2.4, "lifetime_ps": 52, "percent_of_heat": 1.9}, {"branch": 2, "at": "q = (1/9, 1/9, 1/5)", "equivalent_wavevectors": 8, "frequency_cm-1": 21, "speed_km_per_s": 2.1, "lifetime_ps": 68, "percent_of_heat": 1.8}], "heat_capacity_weighted_anharmonic_linewidth_percent_of_frequency": 1.1, "cubic_forces_at_classical_thermal_displacements_percent_of_harmonic": 20, "four_phonon_percent_of_heat_carrying_phonons_scattering": 6, "tunnelling_percent_of_conductivity": 4}, "structure": {"cell": {"a": 6.37, "c": 12.532}, "sites": [["Hf", "2a", 0, 0, 0], ["Zr", "4d", 0, 0.5, 0.25], ["Pt", "8i", 0.2342, 0.2342, 0.1298], ["Sb", "4c", 0, 0.5, 0], ["Sb", "4e", 0, 0, 0.2661]], "relaxed_in": "r²SCAN", "starting_structure": "a calculated one from the Open Quantum Materials Database"}, "ground_state": {"method": "r²SCAN", "program": "dft", "energy_above_hull_meV_per_atom": 0, "magnetic_order": "none"}, "notes_on_the_results": {"notes": ["The conductivity would be 7% higher without four-phonon scattering, and unchanged in the relaxation-time approximation.", "Our own correction for the longest sound waves, which phono3py's mesh samples poorly, gives 12% of the conductivity.", "The grains' walls are taken to scatter every phonon. The conductivity in grains includes 0.14 W/(m K) of tunnelling, which was calculated again with the walls' scattering added to the modes' widths. The values by axis within one grain include tunnelling.", "Tunnelling isn't calculated again for the mean values without four-phonon scattering and with one isotope of each element, but is held at 0.14 W/(m K).", "By the fitted force constants, the lowest optical mode at Γ is 91 cm⁻¹, with 67% of its kinetic energy on Pt and 30% on Sb (23% on Sb1); and the lowest mode of the waves that double the cell, at q = (1/2, 0, 1/2), is 52 cm⁻¹, with 50% of its kinetic energy on Pt, 28% on Sb (15% on Sb1 and 13% on Sb2) and 15% on Hf. A mode can be low because its atoms are heavy, so these shares needn't show which atom is held most loosely.", "A separate calculation of its harmonic spectrum, by frozen waves, found no imaginary mode at its own wavevectors.", "The remaining notes are on the crystal's structure and ground state.", "Without spin–orbit coupling, a narrow gap in r²SCAN of a compound of Sb, Te, Hg or Tl can be too wide as well as too narrow."]}, "run_times": {"this_property": ["Drawing of randomly displaced supercells: 2 s on 4 vCPUs (AMD EPYC).", "r²SCAN single point, 118 runs: from 11 s (33 atoms, 12 k-points) to 42 s (55 atoms, 16 k-points) on 16 vCPUs (AMD EPYC), summing to 41 min.", "r²SCAN single point, 12 runs (33 atoms, 9 k-points): 23 to 33 s each on 4 vCPUs (AMD EPYC), summing to 5.8 min.", "r²SCAN DFPT permittivity and Born charges with their ground state (11 atoms, 75 k-points, further k-points of its own for the field's response): 39 s on 16 vCPUs (AMD EPYC).", "phono3py and FourPhonon, phonon Boltzmann transport with three-phonon scattering and randomly sampled four-phonon processes, after a fit of force constants to given forces (11 atoms, 810 three-phonon q-points): 3.4 min on 16 vCPUs (AMD EPYC).", "Together these used 12 vCPU-hours."]}}